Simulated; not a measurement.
{"film": "amorphous Ga–Zn oxide (Ga:Zn = 2:1)", "defect": "an oxygen vacancy", "method": "Plane-wave PAW DFT in VASP 6.6.1, with the potentials In_d, Ga_d_GW, Zn, O and H, at 450 eV, in a periodic amorphous cell of about 72 metal atoms, made self-consistent at the one k-point (¼, ¼, ¼). Each run begins with a rough one in PBEsol, which in a charged cell gives a BRMIX warning, as it starts from neutral atoms. Every run is a single point at a structure that r²SCAN relaxed in our DFT code, in a cell that a learned potential had quenched. A defect's structure is a minimum from a search about one site. It needn't be the lowest there, nor its charge the stable one. The cell has one defect for about 100 O, and a uniform background cancels any charge. Its O are matched to the perfect film's by the least movement, which also names any vacant site, and a distance from the defect is from the nearest of that site and its H. The O K edge is the absorption of X-rays by one O's 1s electron, in the dipole approximation, as the mean of three polarisations. The cell is made self-consistent, without spin, with a whole 1s electron or half of one taken from that O and from the cell, in the meta-GGA r²SCAN or LAK. With that density held, the empty levels are found at four special k-points. A line's energy is its level, plus the cost in total energy of the whole hole in the same functional, plus one constant for each method, which puts crystalline ZnO's highest peak at 537.6 eV, the median of seven published spectra, which span 1.1 eV. Lines are Gaussians, 1 eV wide at half height, and there are no vibrations or excitations of a second electron. Everything is for 528 to 548 eV. The edge is where the cross-section first reaches 0.25 Mb, the mean energy is weighted by it, and a peak is a maximum that stands out by 3% of the highest. An initial-state shift is the depth of r²SCAN's 1s level with no hole, less the mean in the perfect cell. For that, the levels of the half of the atoms that lie furthest from the defect are aligned with the perfect cell's. The O is the hydroxyl's, or at a vacancy the one within 4 Å whose level the vacancy changes most, up or down. It's compared with the O at the same site of the perfect film. A film's spectrum would be the mean over all its O. The initial-state shifts aren't corrected for the charged defect's periodic images or background. In, Ga and Zn count as bonded to O within 2.65, 2.35 and 2.5 Å, and to H within 2.45, 2.2 and 2.25, and H to O within 1.3.", "film's_making": "The film is modelled by 8 cubic, periodic and stoichiometric cells of 168 atoms, with no surface and no hydrogen of their own. A learned potential cooled each from a melt, at 10 K/ps from 1,900 to 700 K, at no pressure. r²SCAN relaxed the cells to zero pressure, though a cube keeps a shear stress of about 1 GPa, and aged them: it put a vacancy (neutral, and +2) or a proton at each O, or a hydride beside each metal atom, relaxed, undid that and relaxed again, and kept any form that was over 0.04 eV lower with no O–O or metal–metal bond. A wider search can still find lower ones. A sputtered or ALD film isn't made so, and its structure may differ.", "known_errors": "At three sites in r²SCAN with a whole hole, a 3×3×3 mesh in place of the four k-points changed the cross-section by 1% on average, and moved the edge and peaks by at most 0.1 eV, though a faint peak can come or go. No larger cell was tried, and no second code has repeated a spectrum.", "lab_check": "Six measured peaks of crystalline β-Ga₂O₃, In₂O₃ and Mg(OH)₂ were compared with our nearest ones. On the scale that we had fixed beforehand, from the highest peaks of ZnO and MgO, r²SCAN's with a whole hole were 1.0 eV off on average, or 30% of the peaks' spacing, which misses our bar of 15%. That matched different peaks of MgO, so after seeing the spectra we set the scale here on ZnO alone. On it the miss is 0.5 eV (15%) with a whole hole in either functional, which is no fresh test. Half a hole does as well on the oxides, but gives no separate first peak in the hydroxide. The heights weren't checked, and we found no measured spectrum of a film like these or of a defect.", "series": "O K edges: oxygen vacancies in amorphous Ga–Zn oxide (Ga:Zn = 2:1)", "cell": {"name": "cell 8, site 138", "atoms_with_no_defect": "Ga48 Zn24 O96", "side_Å": 12.94, "film's_density_g/cm³": 5.08}, "charge": "+2", "metals_about_the_vacant_site_in_the_perfect_film": "Ga2Zn2", "atoms_within_4_Å_of_the_defect_or_described_below,_by_their_numbers_in_this_cell,_xyz_in_Å": "the vacant site: 0.00 0.00 0.00; Ga 2: 0.00 -0.70 -1.99; Zn 48: -2.09 0.74 0.05; O 148: -1.39 0.40 -1.72; O 103: 1.17 -1.72 -0.94; O 113: -1.72 -0.45 1.54; Ga 13: -0.31 -1.62 1.79; O 162: 1.23 -1.05 2.63; O 157: -0.54 -3.01 0.63; O 105: 3.10 0.22 -0.36; O 117: 0.36 1.73 2.59; O 85: 1.37 0.06 -3.03; Ga 17: 2.92 -1.33 -1.34; O 160: -0.72 -2.38 -2.46; Zn 68: 2.83 2.10 -0.04; Ga 12: 0.16 -3.40 -1.03; O 143: 1.36 3.28 0.31; O 122: -2.44 2.55 0.61; Zn 64: 1.96 0.80 3.02; O 73: -0.82 3.49 -1.69", "about_this_form": ["The perfect film here is a lower form of the cell, to which the search for this defect led.", "The film doesn't go back once this defect is undone, so its changes include a lasting rearrangement."], "O": "atom 117", "is": "the most changed O within 4 Å", "neighbours_(and_how_many_O_each_metal_has)": "Ga at 1.81 Å (4 O), Zn at 1.90 Å (4 O), Zn at 1.90 Å (4 O)", "from_the_defect_Å": 3.13, "in_the_perfect_film": "Ga at 1.86 Å (4 O), Zn at 2.00 Å (4 O), Zn at 2.01 Å (4 O), Zn at 2.15 Å (4 O)", "moved_from_there_Å": 0.22, "initial-state_shift_in_r²SCAN_eV": -0.5, "of_which_the_change_from_the_perfect_film_eV": -1.0, "absorption_in_the_perfect_film": {"cross-section_in_Mb_at_every_0.5_eV_from_528_eV": {"r²SCAN, whole hole": "0.00 0.00 0.00 0.00 0.00 0.00 0.00 0.01 0.04 0.13 0.35 0.66 0.91 0.99 0.92 0.88 1.02 1.17 1.30 1.39 1.32 1.09 0.75 0.53 0.44 0.38 0.37 0.37 0.34 0.31 0.28 0.28 0.31 0.33 0.30 0.30 0.31 0.29 0.29 0.29 0.30", "r²SCAN, half a hole": "0.00 0.00 0.00 0.00 0.00 0.00 0.00 0.02 0.08 0.18 0.35 0.54 0.71 0.77 0.74 0.83 0.97 1.07 1.28 1.55 1.81 1.67 1.21 0.88 0.68 0.59 0.56 0.52 0.46 0.40 0.37 0.39 0.41 0.38 0.38 0.37 0.35 0.34 0.34 0.34 0.33", "LAK, whole hole": "0.00 0.00 0.00 0.00 0.00 0.00 0.00 0.02 0.05 0.16 0.39 0.66 0.86 0.90 0.86 0.91 1.07 1.20 1.31 1.29 1.20 0.98 0.67 0.51 0.42 0.37 0.37 0.37 0.35 0.31 0.27 0.27 0.30 0.31 0.28 0.29 0.30 0.29 0.29 0.29 0.30"}, "peaks_in_eV_(and_Mb)": {"r²SCAN, whole hole": "534.4 (0.99), 537.5 (1.39), 544.4 (0.33)", "r²SCAN, half a hole": "538.1 (1.82)", "LAK, whole hole": "537.1 (1.32)"}, "edge_eV": {"r²SCAN, whole hole": 532.82, "r²SCAN, half a hole": 532.72, "LAK, whole hole": 532.72}, "mean_energy_eV": {"r²SCAN, whole hole": 538.46, "r²SCAN, half a hole": 538.92, "LAK, whole hole": 538.43}}, "absorption_with_the_defect": {"cross-section_in_Mb_at_every_0.5_eV_from_528_eV": {"r²SCAN, whole hole": "0.00 0.00 0.00 0.00 0.00 0.00 0.02 0.07 0.19 0.34 0.50 0.66 0.71 0.70 0.74 0.82 0.91 1.02 1.16 1.29 1.22 0.94 0.70 0.53 0.44 0.43 0.41 0.38 0.36 0.36 0.37 0.38 0.36 0.36 0.36 0.33 0.32 0.32 0.33 0.36 0.37", "r²SCAN, half a hole": "0.00 0.00 0.00 0.00 0.00 0.01 0.04 0.11 0.20 0.31 0.44 0.52 0.55 0.59 0.66 0.74 0.78 0.88 1.14 1.44 1.55 1.39 1.08 0.84 0.75 0.65 0.56 0.50 0.47 0.47 0.49 0.47 0.46 0.46 0.42 0.39 0.37 0.37 0.40 0.41 0.41", "LAK, whole hole": "0.00 0.00 0.00 0.00 0.00 0.01 0.03 0.09 0.22 0.37 0.54 0.66 0.67 0.67 0.75 0.84 0.95 1.03 1.14 1.23 1.09 0.85 0.66 0.50 0.43 0.42 0.40 0.38 0.36 0.36 0.36 0.33 0.32 0.34 0.33 0.32 0.32 0.31 0.33 0.36 0.37"}, "peaks_in_eV_(and_Mb)": {"r²SCAN, whole hole": "537.6 (1.30)", "r²SCAN, half a hole": "537.9 (1.55)", "LAK, whole hole": "537.5 (1.23)"}, "edge_eV": {"r²SCAN, whole hole": 532.19, "r²SCAN, half a hole": 532.25, "LAK, whole hole": 532.1}, "mean_energy_eV": {"r²SCAN, whole hole": 538.69, "r²SCAN, half a hole": 539.17, "LAK, whole hole": 538.6}}, "change_from_the_perfect_film_eV": {"edge": {"r²SCAN, whole hole": -0.63, "r²SCAN, half a hole": -0.47, "LAK, whole hole": -0.61}, "mean energy": {"r²SCAN, whole hole": 0.23, "r²SCAN, half a hole": 0.25, "LAK, whole hole": 0.17}}, "run_times": ["r²SCAN ground state, with core levels and field gradients, in VASP, 2 runs (167 to 168 atoms): 457 to 559 s each on 16 vCPUs (AMD EPYC).", "r²SCAN single point with a core hole, and its absorption at that density, in VASP, 2 runs (167 to 168 atoms): 2,349 to 5,444 s each on 16 vCPUs (AMD EPYC, Intel Xeon).", "r²SCAN single point with half a core hole, and its absorption at that density, in VASP, 2 runs (167 to 168 atoms): 1,860 to 2,762 s each on 16 vCPUs (AMD EPYC, Intel Xeon).", "LAK single point with a core hole, and its absorption at that density, in VASP, 2 runs (167 to 168 atoms): 1,788 to 1,878 s each on 16 vCPUs (AMD EPYC, Intel Xeon).", "LAK ground state, with core levels and field gradients, in VASP, 2 runs (167 to 168 atoms): 613 to 837 s each on 16 vCPUs (AMD EPYC)."]}